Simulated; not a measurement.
{"series": "on amorphous SiO₂ with 4.1 OH per nm²: first SiMe₂L₂ binds at O–H and loses L as HL; and in this step H₂O replaces the grafted group's L with OH, releasing HL", "what_changes": "the ligand L", "about": "These values are gathered from the members' own records, and the series may have further members that aren't given here. A pair of members is compared in the methods that have both. The methods disagree on it if two put it in opposite orders, each by more than any stated margin, and it's otherwise too close to tell if one is within that margin. Signs are counted likewise. A percentage is null where the mean size is within the margin. Agreement between methods doesn't show that they're right.", "quantities": [{"quantity": "the barrier from the lowest earlier minimum on the surface to the saddle, in eV", "methods_and_checks": ["Plane-wave PAW DFT on slabs in VASP 6.6.1, with no zero-point terms. A learned potential proposed the structures, r²SCAN+rVV10 converged them, and any other method is a single point on those. This sort of step missed our check against measurements. Against 4 measured apparent activation energies, of silanes with silica's OH and of water with Al–CH₃, with zero-point terms added, r²SCAN+rVV10 was off by 0.27 eV on average (31% of their mean size), and too low in 2. On the same structures the error was 0.26 eV (30%) in HSE06-D3(BJ), 0.28 eV (33%) in rev-vdW-DF2, 0.48 eV (56%) in RPBE. Of 5 differences over 0.3 eV between those cases, r²SCAN+rVV10 had the right sign in 3, and was off by 0.45 eV (55%) on average. One reference was measured in supercritical CO₂, and one is our slope through two measured rates. No barrier of a metal precursor, or on a nitride, was checked. As a rough test of energies, one molecule's ligand exchanges in r²SCAN+rVV10 released this share of a whole cycle's measured heat, which includes the film's condensation: 72% for Al₂O₃. These checks, and any counts of repeated searches, are from calculations in our DFT code, another code. On our DFT code's structures for 81 cases, VASP's barriers and energies differed from that code's by a mean 0.016 eV in r²SCAN+rVV10 (1.4% of their mean size), by 0.009 eV or less in HSE06-D3(BJ) and RPBE (under 1%), and by 0.031 eV in rev-vdW-DF2 (3%). In the 38 quickest of 64 cases that were repeated whole, r²SCAN+rVV10's values differed by a median 0.013 eV (1%). But three of those searches ended with another path or site, and had values up to fourfold, or 1.5 eV, apart. RPBE has no dispersion term, so can put a state that dispersion binds, as it does a large adsorbed molecule, far too high. The methods' agreement is therefore also counted without it. A value “on a cluster” is a hybrid's on the slab, corrected to the named method on a cluster that is cut from it, and so isn't independent of that hybrid's."], "members": [{"member": "Cl", "note": "It lies at whichever site of one amorphous patch its own search chose, so a difference from another member can be that of their sites.", "r²SCAN+rVV10": 0.91, "CCSD(T) on a cluster": 1.02, "HSE06-D3(BJ)": 1.0, "rev-vdW-DF2": 0.92, "RPBE": 1.21, "ωB97M-V on a cluster": 0.96}, {"member": "OMe", "note": "It lies at whichever site of one amorphous patch its own search chose, so a difference from another member can be that of their sites.", "r²SCAN+rVV10": 1.17, "CCSD(T) on a cluster": 1.34, "HSE06-D3(BJ)": 1.27, "rev-vdW-DF2": 1.18, "RPBE": 1.64, "ωB97M-V on a cluster": 1.29}], "agreement": {"margin": 0.03, "all methods but CCSD(T) on a cluster and RPBE and ωB97M-V on a cluster": {"on_each_member's_sign": {"agree": 2, "disagree": 0}, "on_each_pair's_order": {"agree": 1, "disagree": 0}}, "all methods": {"on_each_member's_sign": {"agree": 2, "disagree": 0}, "on_each_pair's_order": {"agree": 1, "disagree": 0}}, "HSE06-D3(BJ) against r²SCAN+rVV10": {"on_each_member's_sign": {"agree": 2, "disagree": 0}, "on_each_pair's_order": {"agree": 1, "disagree": 0}, "mean_difference": 0.095, "mean_absolute_difference_as_percent_of_the_mean_size": 9.1, "mean_absolute_difference_in_changes_between_members_as_percent_of_their_mean_size": 3.8}, "rev-vdW-DF2 against r²SCAN+rVV10": {"on_each_member's_sign": {"agree": 2, "disagree": 0}, "on_each_pair's_order": {"agree": 1, "disagree": 0}, "mean_difference": 0.01, "mean_absolute_difference_as_percent_of_the_mean_size": 1.0, "mean_absolute_difference_in_changes_between_members_as_percent_of_their_mean_size": 0.0}, "CCSD(T) on a cluster against r²SCAN+rVV10": {"on_each_member's_sign": {"agree": 2, "disagree": 0}, "on_each_pair's_order": {"agree": 1, "disagree": 0}, "mean_difference": 0.14, "mean_absolute_difference_as_percent_of_the_mean_size": 13.5, "mean_absolute_difference_in_changes_between_members_as_percent_of_their_mean_size": 23.1}, "RPBE against r²SCAN+rVV10": {"on_each_member's_sign": {"agree": 2, "disagree": 0}, "on_each_pair's_order": {"agree": 1, "disagree": 0}, "mean_difference": 0.385, "mean_absolute_difference_as_percent_of_the_mean_size": 37.0, "mean_absolute_difference_in_changes_between_members_as_percent_of_their_mean_size": 65.4}, "ωB97M-V on a cluster against r²SCAN+rVV10": {"on_each_member's_sign": {"agree": 2, "disagree": 0}, "on_each_pair's_order": {"agree": 1, "disagree": 0}, "mean_difference": 0.085, "mean_absolute_difference_as_percent_of_the_mean_size": 8.2, "mean_absolute_difference_in_changes_between_members_as_percent_of_their_mean_size": 26.9}}}, {"quantity": "the largest rise on the whole way from the reactants to the products, any desorption included, in eV", "methods_and_checks": ["Plane-wave PAW DFT on slabs in VASP 6.6.1, with no zero-point terms. A learned potential proposed the structures, r²SCAN+rVV10 converged them, and any other method is a single point on those. This sort of step missed our check against measurements. Against 4 measured apparent activation energies, of silanes with silica's OH and of water with Al–CH₃, with zero-point terms added, r²SCAN+rVV10 was off by 0.27 eV on average (31% of their mean size), and too low in 2. On the same structures the error was 0.26 eV (30%) in HSE06-D3(BJ), 0.28 eV (33%) in rev-vdW-DF2, 0.48 eV (56%) in RPBE. Of 5 differences over 0.3 eV between those cases, r²SCAN+rVV10 had the right sign in 3, and was off by 0.45 eV (55%) on average. One reference was measured in supercritical CO₂, and one is our slope through two measured rates. No barrier of a metal precursor, or on a nitride, was checked. As a rough test of energies, one molecule's ligand exchanges in r²SCAN+rVV10 released this share of a whole cycle's measured heat, which includes the film's condensation: 72% for Al₂O₃. These checks, and any counts of repeated searches, are from calculations in our DFT code, another code. On our DFT code's structures for 81 cases, VASP's barriers and energies differed from that code's by a mean 0.016 eV in r²SCAN+rVV10 (1.4% of their mean size), by 0.009 eV or less in HSE06-D3(BJ) and RPBE (under 1%), and by 0.031 eV in rev-vdW-DF2 (3%). In the 38 quickest of 64 cases that were repeated whole, r²SCAN+rVV10's values differed by a median 0.013 eV (1%). But three of those searches ended with another path or site, and had values up to fourfold, or 1.5 eV, apart. RPBE has no dispersion term, so can put a state that dispersion binds, as it does a large adsorbed molecule, far too high. The methods' agreement is therefore also counted without it. A value “on a cluster” is a hybrid's on the slab, corrected to the named method on a cluster that is cut from it, and so isn't independent of that hybrid's."], "members": [{"member": "Cl", "note": "It lies at whichever site of one amorphous patch its own search chose, so a difference from another member can be that of their sites.", "r²SCAN+rVV10": 0.91, "CCSD(T) on a cluster": 1.02, "HSE06-D3(BJ)": 1.0, "rev-vdW-DF2": 0.92, "RPBE": 1.21, "ωB97M-V on a cluster": 0.96}, {"member": "OMe", "note": "It lies at whichever site of one amorphous patch its own search chose, so a difference from another member can be that of their sites.", "r²SCAN+rVV10": 1.17, "CCSD(T) on a cluster": 1.34, "HSE06-D3(BJ)": 1.27, "rev-vdW-DF2": 1.18, "RPBE": 1.64, "ωB97M-V on a cluster": 1.29}], "agreement": {"margin": 0.03, "all methods but CCSD(T) on a cluster and RPBE and ωB97M-V on a cluster": {"on_each_member's_sign": {"agree": 2, "disagree": 0}, "on_each_pair's_order": {"agree": 1, "disagree": 0}}, "all methods": {"on_each_member's_sign": {"agree": 2, "disagree": 0}, "on_each_pair's_order": {"agree": 1, "disagree": 0}}, "HSE06-D3(BJ) against r²SCAN+rVV10": {"on_each_member's_sign": {"agree": 2, "disagree": 0}, "on_each_pair's_order": {"agree": 1, "disagree": 0}, "mean_difference": 0.095, "mean_absolute_difference_as_percent_of_the_mean_size": 9.1, "mean_absolute_difference_in_changes_between_members_as_percent_of_their_mean_size": 3.8}, "rev-vdW-DF2 against r²SCAN+rVV10": {"on_each_member's_sign": {"agree": 2, "disagree": 0}, "on_each_pair's_order": {"agree": 1, "disagree": 0}, "mean_difference": 0.01, "mean_absolute_difference_as_percent_of_the_mean_size": 1.0, "mean_absolute_difference_in_changes_between_members_as_percent_of_their_mean_size": 0.0}, "CCSD(T) on a cluster against r²SCAN+rVV10": {"on_each_member's_sign": {"agree": 2, "disagree": 0}, "on_each_pair's_order": {"agree": 1, "disagree": 0}, "mean_difference": 0.14, "mean_absolute_difference_as_percent_of_the_mean_size": 13.5, "mean_absolute_difference_in_changes_between_members_as_percent_of_their_mean_size": 23.1}, "RPBE against r²SCAN+rVV10": {"on_each_member's_sign": {"agree": 2, "disagree": 0}, "on_each_pair's_order": {"agree": 1, "disagree": 0}, "mean_difference": 0.385, "mean_absolute_difference_as_percent_of_the_mean_size": 37.0, "mean_absolute_difference_in_changes_between_members_as_percent_of_their_mean_size": 65.4}, "ωB97M-V on a cluster against r²SCAN+rVV10": {"on_each_member's_sign": {"agree": 2, "disagree": 0}, "on_each_pair's_order": {"agree": 1, "disagree": 0}, "mean_difference": 0.085, "mean_absolute_difference_as_percent_of_the_mean_size": 8.2, "mean_absolute_difference_in_changes_between_members_as_percent_of_their_mean_size": 26.9}}}, {"quantity": "the saddle's energy from the gas, in eV", "methods_and_checks": ["Plane-wave PAW DFT on slabs in VASP 6.6.1, with no zero-point terms. A learned potential proposed the structures, r²SCAN+rVV10 converged them, and any other method is a single point on those. This sort of step missed our check against measurements. Against 4 measured apparent activation energies, of silanes with silica's OH and of water with Al–CH₃, with zero-point terms added, r²SCAN+rVV10 was off by 0.27 eV on average (31% of their mean size), and too low in 2. On the same structures the error was 0.26 eV (30%) in HSE06-D3(BJ), 0.28 eV (33%) in rev-vdW-DF2, 0.48 eV (56%) in RPBE. Of 5 differences over 0.3 eV between those cases, r²SCAN+rVV10 had the right sign in 3, and was off by 0.45 eV (55%) on average. One reference was measured in supercritical CO₂, and one is our slope through two measured rates. No barrier of a metal precursor, or on a nitride, was checked. As a rough test of energies, one molecule's ligand exchanges in r²SCAN+rVV10 released this share of a whole cycle's measured heat, which includes the film's condensation: 72% for Al₂O₃. These checks, and any counts of repeated searches, are from calculations in our DFT code, another code. On our DFT code's structures for 81 cases, VASP's barriers and energies differed from that code's by a mean 0.016 eV in r²SCAN+rVV10 (1.4% of their mean size), by 0.009 eV or less in HSE06-D3(BJ) and RPBE (under 1%), and by 0.031 eV in rev-vdW-DF2 (3%). In the 38 quickest of 64 cases that were repeated whole, r²SCAN+rVV10's values differed by a median 0.013 eV (1%). But three of those searches ended with another path or site, and had values up to fourfold, or 1.5 eV, apart. RPBE has no dispersion term, so can put a state that dispersion binds, as it does a large adsorbed molecule, far too high. The methods' agreement is therefore also counted without it. A value “on a cluster” is a hybrid's on the slab, corrected to the named method on a cluster that is cut from it, and so isn't independent of that hybrid's."], "members": [{"member": "Cl", "note": "It lies at whichever site of one amorphous patch its own search chose, so a difference from another member can be that of their sites.", "r²SCAN+rVV10": 0.39, "CCSD(T) on a cluster": 0.56, "HSE06-D3(BJ)": 0.51, "rev-vdW-DF2": 0.44, "RPBE": 0.96, "ωB97M-V on a cluster": 0.48}, {"member": "OMe", "note": "It lies at whichever site of one amorphous patch its own search chose, so a difference from another member can be that of their sites.", "r²SCAN+rVV10": 0.69, "CCSD(T) on a cluster": 0.93, "HSE06-D3(BJ)": 0.85, "rev-vdW-DF2": 0.76, "RPBE": 1.49, "ωB97M-V on a cluster": 0.87}], "agreement": {"margin": 0.03, "all methods but CCSD(T) on a cluster and RPBE and ωB97M-V on a cluster": {"on_each_member's_sign": {"agree": 2, "disagree": 0}, "on_each_pair's_order": {"agree": 1, "disagree": 0}}, "all methods": {"on_each_member's_sign": {"agree": 2, "disagree": 0}, "on_each_pair's_order": {"agree": 1, "disagree": 0}}, "HSE06-D3(BJ) against r²SCAN+rVV10": {"on_each_member's_sign": {"agree": 2, "disagree": 0}, "on_each_pair's_order": {"agree": 1, "disagree": 0}, "mean_difference": 0.14, "mean_absolute_difference_as_percent_of_the_mean_size": 25.9, "mean_absolute_difference_in_changes_between_members_as_percent_of_their_mean_size": 13.3}, "rev-vdW-DF2 against r²SCAN+rVV10": {"on_each_member's_sign": {"agree": 2, "disagree": 0}, "on_each_pair's_order": {"agree": 1, "disagree": 0}, "mean_difference": 0.06, "mean_absolute_difference_as_percent_of_the_mean_size": 11.1, "mean_absolute_difference_in_changes_between_members_as_percent_of_their_mean_size": 6.7}, "CCSD(T) on a cluster against r²SCAN+rVV10": {"on_each_member's_sign": {"agree": 2, "disagree": 0}, "on_each_pair's_order": {"agree": 1, "disagree": 0}, "mean_difference": 0.205, "mean_absolute_difference_as_percent_of_the_mean_size": 38.0, "mean_absolute_difference_in_changes_between_members_as_percent_of_their_mean_size": 23.3}, "RPBE against r²SCAN+rVV10": {"on_each_member's_sign": {"agree": 2, "disagree": 0}, "on_each_pair's_order": {"agree": 1, "disagree": 0}, "mean_difference": 0.685, "mean_absolute_difference_as_percent_of_the_mean_size": 126.9, "mean_absolute_difference_in_changes_between_members_as_percent_of_their_mean_size": 76.7}, "ωB97M-V on a cluster against r²SCAN+rVV10": {"on_each_member's_sign": {"agree": 2, "disagree": 0}, "on_each_pair's_order": {"agree": 1, "disagree": 0}, "mean_difference": 0.135, "mean_absolute_difference_as_percent_of_the_mean_size": 25.0, "mean_absolute_difference_in_changes_between_members_as_percent_of_their_mean_size": 30.0}}}, {"quantity": "the adsorption energy, in eV", "methods_and_checks": ["Plane-wave PAW DFT on slabs in VASP 6.6.1, with no zero-point terms. A learned potential proposed the structures, r²SCAN+rVV10 converged them, and any other method is a single point on those. This sort of step missed our check against measurements. Against 4 measured apparent activation energies, of silanes with silica's OH and of water with Al–CH₃, with zero-point terms added, r²SCAN+rVV10 was off by 0.27 eV on average (31% of their mean size), and too low in 2. On the same structures the error was 0.26 eV (30%) in HSE06-D3(BJ), 0.28 eV (33%) in rev-vdW-DF2, 0.48 eV (56%) in RPBE. Of 5 differences over 0.3 eV between those cases, r²SCAN+rVV10 had the right sign in 3, and was off by 0.45 eV (55%) on average. One reference was measured in supercritical CO₂, and one is our slope through two measured rates. No barrier of a metal precursor, or on a nitride, was checked. As a rough test of energies, one molecule's ligand exchanges in r²SCAN+rVV10 released this share of a whole cycle's measured heat, which includes the film's condensation: 72% for Al₂O₃. These checks, and any counts of repeated searches, are from calculations in our DFT code, another code. On our DFT code's structures for 81 cases, VASP's barriers and energies differed from that code's by a mean 0.016 eV in r²SCAN+rVV10 (1.4% of their mean size), by 0.009 eV or less in HSE06-D3(BJ) and RPBE (under 1%), and by 0.031 eV in rev-vdW-DF2 (3%). In the 38 quickest of 64 cases that were repeated whole, r²SCAN+rVV10's values differed by a median 0.013 eV (1%). But three of those searches ended with another path or site, and had values up to fourfold, or 1.5 eV, apart. RPBE has no dispersion term, so can put a state that dispersion binds, as it does a large adsorbed molecule, far too high. The methods' agreement is therefore also counted without it. A value “on a cluster” is a hybrid's on the slab, corrected to the named method on a cluster that is cut from it, and so isn't independent of that hybrid's."], "members": [{"member": "Cl", "note": "It lies at whichever site of one amorphous patch its own search chose, so a difference from another member can be that of their sites.", "r²SCAN+rVV10": -0.52, "CCSD(T) on a cluster": -0.46, "HSE06-D3(BJ)": -0.49, "rev-vdW-DF2": -0.48, "RPBE": -0.25, "ωB97M-V on a cluster": -0.48}, {"member": "OMe", "note": "It lies at whichever site of one amorphous patch its own search chose, so a difference from another member can be that of their sites.", "r²SCAN+rVV10": -0.47, "CCSD(T) on a cluster": -0.41, "HSE06-D3(BJ)": -0.42, "rev-vdW-DF2": -0.42, "RPBE": -0.15, "ωB97M-V on a cluster": -0.41}], "agreement": {"margin": 0.03, "all methods but CCSD(T) on a cluster and RPBE and ωB97M-V on a cluster": {"on_each_member's_sign": {"agree": 2, "disagree": 0}, "on_each_pair's_order": {"agree": 1, "disagree": 0}}, "all methods": {"on_each_member's_sign": {"agree": 2, "disagree": 0}, "on_each_pair's_order": {"agree": 1, "disagree": 0}}, "HSE06-D3(BJ) against r²SCAN+rVV10": {"on_each_member's_sign": {"agree": 2, "disagree": 0}, "on_each_pair's_order": {"agree": 1, "disagree": 0}, "mean_difference": 0.04, "mean_absolute_difference_as_percent_of_the_mean_size": 8.1, "mean_absolute_difference_in_changes_between_members_as_percent_of_their_mean_size": 40.0}, "rev-vdW-DF2 against r²SCAN+rVV10": {"on_each_member's_sign": {"agree": 2, "disagree": 0}, "on_each_pair's_order": {"agree": 1, "disagree": 0}, "mean_difference": 0.045, "mean_absolute_difference_as_percent_of_the_mean_size": 9.1, "mean_absolute_difference_in_changes_between_members_as_percent_of_their_mean_size": 20.0}, "CCSD(T) on a cluster against r²SCAN+rVV10": {"on_each_member's_sign": {"agree": 2, "disagree": 0}, "on_each_pair's_order": {"agree": 1, "disagree": 0}, "mean_difference": 0.06, "mean_absolute_difference_as_percent_of_the_mean_size": 12.1, "mean_absolute_difference_in_changes_between_members_as_percent_of_their_mean_size": 0.0}, "RPBE against r²SCAN+rVV10": {"on_each_member's_sign": {"agree": 2, "disagree": 0}, "on_each_pair's_order": {"agree": 1, "disagree": 0}, "mean_difference": 0.295, "mean_absolute_difference_as_percent_of_the_mean_size": 59.6, "mean_absolute_difference_in_changes_between_members_as_percent_of_their_mean_size": 100.0}, "ωB97M-V on a cluster against r²SCAN+rVV10": {"on_each_member's_sign": {"agree": 2, "disagree": 0}, "on_each_pair's_order": {"agree": 1, "disagree": 0}, "mean_difference": 0.05, "mean_absolute_difference_as_percent_of_the_mean_size": 10.1, "mean_absolute_difference_in_changes_between_members_as_percent_of_their_mean_size": 40.0}}}, {"quantity": "the reaction energy, in eV", "methods_and_checks": ["Plane-wave PAW DFT on slabs in VASP 6.6.1, with no zero-point terms. A learned potential proposed the structures, r²SCAN+rVV10 converged them, and any other method is a single point on those. This sort of step missed our check against measurements. Against 4 measured apparent activation energies, of silanes with silica's OH and of water with Al–CH₃, with zero-point terms added, r²SCAN+rVV10 was off by 0.27 eV on average (31% of their mean size), and too low in 2. On the same structures the error was 0.26 eV (30%) in HSE06-D3(BJ), 0.28 eV (33%) in rev-vdW-DF2, 0.48 eV (56%) in RPBE. Of 5 differences over 0.3 eV between those cases, r²SCAN+rVV10 had the right sign in 3, and was off by 0.45 eV (55%) on average. One reference was measured in supercritical CO₂, and one is our slope through two measured rates. No barrier of a metal precursor, or on a nitride, was checked. As a rough test of energies, one molecule's ligand exchanges in r²SCAN+rVV10 released this share of a whole cycle's measured heat, which includes the film's condensation: 72% for Al₂O₃. These checks, and any counts of repeated searches, are from calculations in our DFT code, another code. On our DFT code's structures for 81 cases, VASP's barriers and energies differed from that code's by a mean 0.016 eV in r²SCAN+rVV10 (1.4% of their mean size), by 0.009 eV or less in HSE06-D3(BJ) and RPBE (under 1%), and by 0.031 eV in rev-vdW-DF2 (3%). In the 38 quickest of 64 cases that were repeated whole, r²SCAN+rVV10's values differed by a median 0.013 eV (1%). But three of those searches ended with another path or site, and had values up to fourfold, or 1.5 eV, apart. RPBE has no dispersion term, so can put a state that dispersion binds, as it does a large adsorbed molecule, far too high. The methods' agreement is therefore also counted without it. A value “on a cluster” is a hybrid's on the slab, corrected to the named method on a cluster that is cut from it, and so isn't independent of that hybrid's."], "members": [{"member": "Cl", "note": "It lies at whichever site of one amorphous patch its own search chose, so a difference from another member can be that of their sites.", "r²SCAN+rVV10": -0.19, "HSE06-D3(BJ)": -0.11, "rev-vdW-DF2": -0.17, "RPBE": -0.12}, {"member": "OMe", "note": "It lies at whichever site of one amorphous patch its own search chose, so a difference from another member can be that of their sites.", "r²SCAN+rVV10": 0.06, "HSE06-D3(BJ)": 0.05, "rev-vdW-DF2": 0.08, "RPBE": -0.07}], "agreement": {"margin": 0.03, "all methods but RPBE": {"on_each_member's_sign": {"agree": 2, "disagree": 0}, "on_each_pair's_order": {"agree": 1, "disagree": 0}}, "all methods": {"on_each_member's_sign": {"agree": 1, "disagree": 1}, "on_each_pair's_order": {"agree": 1, "disagree": 0}}, "HSE06-D3(BJ) against r²SCAN+rVV10": {"on_each_member's_sign": {"agree": 2, "disagree": 0}, "on_each_pair's_order": {"agree": 1, "disagree": 0}, "mean_difference": 0.035, "mean_absolute_difference_as_percent_of_the_mean_size": 36.0, "mean_absolute_difference_in_changes_between_members_as_percent_of_their_mean_size": 36.0}, "rev-vdW-DF2 against r²SCAN+rVV10": {"on_each_member's_sign": {"agree": 2, "disagree": 0}, "on_each_pair's_order": {"agree": 1, "disagree": 0}, "mean_difference": 0.02, "mean_absolute_difference_as_percent_of_the_mean_size": 16.0, "mean_absolute_difference_in_changes_between_members_as_percent_of_their_mean_size": 0.0}, "RPBE against r²SCAN+rVV10": {"on_each_member's_sign": {"agree": 1, "disagree": 1}, "on_each_pair's_order": {"agree": 1, "disagree": 0}, "mean_difference": -0.03, "mean_absolute_difference_as_percent_of_the_mean_size": 80.0, "mean_absolute_difference_in_changes_between_members_as_percent_of_their_mean_size": 80.0}}}]}